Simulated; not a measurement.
{"material": "amorphous SiO₂/largely crystalline HfO₂ with an oxide layer of 75% Ba and 25% Rb", "family": "dipole layers between amorphous silica and largely crystalline hafnia", "design": {"dopant": "Ba", "codopant": "Rb", "share": 25}, "added_cations_1e14_per_cm2": {"Ba": 5.44, "Rb": 1.81}, "method": "Learned potentials made this structure. NEP89 quenched the two films, and PET-MAD relaxed them, and then, with every mass set to 25 u, melted the middle of the stack at 5000 K, held it at 3200 K for 4.5 ps, cooled it to 1400 K in 9 ps and then to 100 K, and relaxed it. r²SCAN at 500 eV (PAW, Γ point, dipole correction) then relaxed it for up to 12 steps, towards 0.12 eV/Å. Atoms tagged 0 stayed where the potentials put them, and those tagged 2 moved as one body. The undoped stacks' and crystalline oxides' values were calculated beforehand in the DFT code, with the same PAW files. A threshold shift is the vacuum step of a blank, which is the same stack with a layer of HfO₂, less this stack's.", "check_against_measurements": "This method missed its check: for six elements, differences between mean shifts were 0.32 V off, where 0.25 was allowed and predicting no change gives 0.44. That supports a large change's direction, and not its size. The other quantities are unchecked. No measured shift was compared for Ba. No measured shift was compared for Rb.", "limits": "There is no silicon channel, gate metal or fixed charge, and the layer was put at the interface by hand. The potentials have no explicit long-range electrostatics. PET-MAD's energies favour large dipoles more than r²SCAN's do, so it probably exaggerates differences between layers. The slab's free faces can set its gap. The melt's height is fixed by an assumed volume for each oxide, which the added thickness mostly repeats.", "note": "This is one small glass. Its step scatters from glass to glass by 0.6 to 1.2 V, depending on the layer, so only the mean of many is a prediction. A state's shares are as the DFT code divides it among the atoms, and another division would give other shares.", "zero_of_the_shifts": "The blank only adds HfO₂ to HfO₂, which should shift nothing, yet its vacuum step lies 0.26 ± 0.05 V from that of the stack with no layer, for an unknown cause. So the zero of these shifts is unsure by about that much, and those from the blank were mostly more negative than the measured ones.", "threshold_shift_of_all_cells_V": {"mean": -1.419, "standard_error": 0.091, "cells": 123, "mean_from_the_stack_with_no_layer": -1.155}, "r2SCAN": {"vacuum_step_hafnia_less_silica_eV": 0.971, "slab_gap_eV": 3.117, "highest_filled_state_shares": {"O": 0.95, "Si": 0.0, "Hf": 0.05, "Ba": 0.0, "Rb": 0.0}, "lowest_empty_state_shares": {"O": 0.68, "Si": 0.26, "Hf": 0.0, "Ba": 0.03, "Rb": 0.02}, "threshold_shift_V": -2.594, "largest_force_left_eV_per_angstrom": 0.438, "dopants": {"Ba": {"effective_coordination_number": 5.41, "oxygen_bond_angstrom": 2.693, "share_of_its_oxygens_on_Si": 0.48, "share_of_its_oxygens_on_Hf": 0.56}, "Rb": {"effective_coordination_number": 5.65, "oxygen_bond_angstrom": 2.966, "share_of_its_oxygens_on_Si": 0.64, "share_of_its_oxygens_on_Hf": 0.36}}, "Si_O_Si_bridges": 43, "oxygens_on_one_Si": 9, "O_O_bonds": 0}, "structure_from_the_learned_potentials": {"cell_angstrom": [10.5, 10.5, 30.0], "elements": "O Si O Si O O O Si Si Si Si O O O O O O O Si O O O O O O O O Si Si O O O Si Si Si Si O O O O O Si O Si Si O O Si O O O Si Si Si O O Si O O O O O O O O O O Si Si O O Si O O O O Hf O Hf O Hf O O O O O O O Hf O O O O Hf O Hf Hf Hf Hf Hf O O O O O O O O Hf Hf O O O O O O O O Hf Hf O O Hf O Hf O O Hf O Hf O Hf O O Hf O Hf O Hf Hf O Hf O O O Ba O Rb O Ba Ba Ba O O O Rb Ba Ba O", "tags": "111000110111011110001100110111010010110011110001111000000001000001000001122112111111121221121221221122221211112111222112122222222112112122121122111111111111111", "positions_angstrom": [[6.151, 3.878, 11.9], [3.263, 2.289, 12.401], [6.195, 3.336, 14.517], [8.991, 2.382, 6.57], [5.299, 9.043, 7.469], [9.316, 6.219, 5.484], [10.334, 6.22, 17.395], [8.848, 1.721, 11.713], [4.609, 7.704, 8.052], [2.128, 4.891, 11.486], [6.203, 2.696, 13.086], [1.629, 10.307, 10.425], [9.418, 9.768, 7.831], [9.532, 3.181, 11.644], [6.992, 5.412, 9.849], [2.842, 6.368, 11.4], [4.492, 5.011, 9.949], [3.86, 3.095, 8.357], [1.38, 1.75, 6.929], [6.755, 5.609, 5.476], [3.1, 3.946, 12.358], [4.508, 7.657, 9.667], [10.026, 8.776, 5.483], [5.055, 3.831, 6.217], [7.586, 1.766, 12.779], [8.206, 1.296, 10.305], [8.08, 2.36, 7.924], [4.386, 6.604, 10.912], [9.596, 4.855, 11.59], [8.561, 5.602, 12.459], [10.437, 7.407, 7.682], [6.179, 2.862, 9.54], [5.292, 5.45, 6.15], [2.692, 6.386, 6.501], [2.594, 0.843, 9.668], [8.342, 5.941, 9.11], [5.489, 6.74, 11.971], [9.573, 5.392, 10.008], [0.071, 2.704, 6.842], [8.96, 0.892, 5.865], [1.974, 4.328, 9.969], [9.923, 5.289, 16.102], [0.67, 5.104, 12.102], [0.404, 9.736, 11.356], [9.948, 10.167, 6.333], [8.339, 5.241, 7.669], [8.464, 3.611, 5.651], [7.263, 1.73, 9.11], [9.906, 0.497, 11.946], [0.897, 8.94, 12.622], [4.815, 1.84, 12.786], [4.161, 2.634, 6.835], [5.199, 0.071, 7.984], [8.218, 5.172, 6.05], [0.951, 0.298, 6.331], [2.693, 2.35, 6.163], [10.4, 7.28, 6.051], [2.547, 5.174, 7.594], [3.906, 0.121, 8.962], [10.062, 8.831, 10.194], [8.208, 7.57, 8.95], [5.4, 6.366, 7.517], [3.919, 6.022, 5.467], [6.625, 0.3, 8.692], [1.715, 1.569, 8.492], [3.103, 1.859, 10.822], [4.995, 1.237, 6.858], [9.597, 8.398, 8.681], [3.162, 4.442, 8.922], [3.12, 7.67, 7.395], [1.366, 6.71, 5.649], [6.033, 4.247, 10.355], [2.657, 4.36, 18.833], [1.816, 9.742, 24.529], [1.817, 6.244, 24.533], [5.63, 0.868, 18.845], [4.119, 4.407, 20.37], [1.814, 2.741, 24.53], [6.538, 9.58, 18.917], [7.802, 7.729, 19.432], [4.238, 1.037, 20.27], [10.39, 6.281, 20.667], [2.907, 9.727, 20.026], [5.373, 6.206, 20.837], [0.229, 2.713, 20.954], [4.221, 4.494, 22.52], [3.891, 7.675, 14.893], [9.47, 4.5, 22.519], [2.967, 7.993, 24.105], [0.862, 10.351, 16.354], [0.317, 1.103, 18.834], [9.474, 7.992, 22.52], [0.062, 9.773, 20.988], [2.963, 0.992, 24.102], [6.742, 0.995, 22.716], [1.391, 6.055, 18.732], [0.381, 9.742, 23.0], [5.632, 6.244, 23.004], [3.895, 8.072, 20.501], [9.624, 8.15, 20.255], [9.467, 0.998, 22.517], [1.496, 4.494, 22.715], [9.507, 9.746, 24.468], [9.505, 2.746, 24.47], [0.214, 4.232, 18.914], [9.509, 6.244, 24.475], [5.081, 7.988, 18.88], [0.548, 8.342, 18.803], [1.78, 10.101, 18.161], [9.333, 4.327, 20.332], [6.746, 4.495, 22.714], [2.914, 2.672, 20.777], [8.338, 2.571, 20.042], [2.742, 6.653, 17.362], [4.217, 0.993, 22.519], [7.068, 6.243, 24.533], [4.258, 9.745, 24.477], [2.73, 6.477, 20.299], [6.385, 6.224, 18.924], [8.213, 0.994, 24.101], [5.392, 9.725, 20.896], [4.258, 6.241, 24.473], [8.217, 7.993, 24.104], [1.501, 7.993, 22.714], [2.963, 4.491, 24.104], [7.065, 2.746, 24.531], [6.748, 7.992, 22.715], [5.628, 2.745, 23.003], [7.067, 9.742, 24.53], [9.518, 1.002, 20.374], [0.819, 4.639, 15.466], [5.629, 9.743, 23.004], [5.949, 6.399, 16.94], [8.429, 10.117, 19.457], [0.378, 2.744, 23.0], [7.966, 5.064, 19.164], [8.215, 4.494, 24.103], [1.492, 0.993, 22.713], [1.57, 2.713, 19.35], [0.38, 6.245, 23.004], [5.352, 2.759, 20.895], [4.318, 7.7, 16.798], [4.223, 7.999, 22.522], [4.255, 2.743, 24.472], [6.73, 9.283, 17.036], [6.895, 5.868, 14.347], [9.368, 6.5, 15.123], [3.755, 4.098, 16.333], [8.897, 4.037, 16.223], [0.056, 2.267, 15.132], [9.192, 8.566, 16.734], [1.4, 6.83, 14.17], [5.292, 4.509, 18.778], [2.225, 1.736, 13.454], [3.358, 9.458, 17.101], [7.146, 8.907, 11.269], [2.858, 10.051, 14.669], [7.066, 2.882, 17.85], [2.876, 1.363, 18.528]]}, "structure_after_r2SCAN": {"cell_angstrom": [10.5, 10.5, 30.0], "elements": "O Si O Si O O O Si Si Si Si O O O O O O O Si O O O O O O O O Si Si O O O Si Si Si Si O O O O O Si O Si Si O O Si O O O Si Si Si O O Si O O O O O O O O O O Si Si O O Si O O O O Hf O Hf O Hf O O O O O O O Hf O O O O Hf O Hf Hf Hf Hf Hf O O O O O O O O Hf Hf O O O O O O O O Hf Hf O O Hf O Hf O O Hf O Hf O Hf O O Hf O Hf O Hf Hf O Hf O O O Ba O Rb O Ba Ba Ba O O O Rb Ba Ba O", "tags": "111000110111011110001100110111010010110011110001111000000001000001000001122112111111121221121221221122221211112111222112122222222112112122121122111111111111111", "positions_angstrom": [[6.115, 3.838, 11.901], [3.24, 2.363, 12.332], [6.168, 3.153, 14.5], [8.991, 2.382, 6.57], [5.299, 9.043, 7.469], [9.316, 6.219, 5.484], [10.272, 6.446, 16.974], [8.887, 1.671, 11.666], [4.609, 7.704, 8.052], [2.14, 4.966, 11.476], [6.184, 2.604, 13.033], [1.676, 10.313, 10.43], [9.418, 9.768, 7.831], [9.663, 3.094, 11.599], [6.996, 5.381, 9.82], [2.876, 6.425, 11.39], [4.5, 5.001, 9.922], [3.86, 3.095, 8.357], [1.38, 1.75, 6.929], [6.755, 5.609, 5.476], [3.151, 4.02, 12.31], [4.483, 7.652, 9.65], [10.026, 8.776, 5.483], [5.055, 3.831, 6.217], [7.597, 1.742, 12.695], [8.297, 1.309, 10.234], [8.08, 2.36, 7.924], [4.424, 6.622, 10.902], [9.641, 4.761, 11.552], [8.506, 5.362, 12.401], [10.437, 7.407, 7.682], [6.189, 2.844, 9.554], [5.292, 5.45, 6.15], [2.692, 6.386, 6.501], [2.612, 0.859, 9.66], [8.342, 5.941, 9.11], [5.582, 6.664, 11.906], [9.582, 5.381, 9.99], [0.071, 2.704, 6.842], [8.96, 0.892, 5.865], [1.971, 4.382, 9.963], [9.77, 5.487, 15.728], [0.673, 5.147, 12.072], [0.444, 9.724, 11.323], [9.948, 10.167, 6.333], [8.339, 5.241, 7.669], [8.464, 3.611, 5.651], [7.269, 1.716, 9.113], [9.924, 0.439, 11.916], [0.894, 8.89, 12.572], [4.759, 1.811, 12.713], [4.161, 2.634, 6.835], [5.199, 0.071, 7.984], [8.218, 5.172, 6.05], [0.951, 0.298, 6.331], [2.693, 2.35, 6.163], [10.4, 7.28, 6.051], [2.547, 5.174, 7.594], [3.906, 0.121, 8.962], [10.134, 8.804, 10.158], [8.208, 7.57, 8.95], [5.4, 6.366, 7.517], [3.919, 6.022, 5.467], [6.625, 0.3, 8.692], [1.715, 1.569, 8.492], [3.097, 1.933, 10.756], [4.995, 1.237, 6.858], [9.597, 8.398, 8.681], [3.162, 4.442, 8.922], [3.12, 7.67, 7.395], [1.366, 6.71, 5.649], [6.031, 4.24, 10.361], [2.608, 4.493, 18.492], [1.645, 9.86, 24.16], [1.646, 6.362, 24.164], [5.365, 1.023, 18.412], [4.062, 4.471, 20.023], [1.644, 2.859, 24.16], [6.317, 9.789, 18.559], [7.725, 8.043, 19.039], [4.04, 1.161, 19.904], [10.296, 6.37, 20.394], [2.739, 9.911, 19.691], [5.196, 6.311, 20.488], [0.098, 2.824, 20.559], [4.05, 4.612, 22.151], [4.07, 7.881, 14.54], [9.3, 4.618, 22.149], [2.796, 8.111, 23.736], [0.672, 10.451, 16.0], [0.158, 1.276, 18.444], [9.304, 8.11, 22.151], [-0.259, 9.892, 20.577], [2.793, 1.11, 23.733], [6.571, 1.113, 22.347], [1.423, 6.19, 18.207], [0.21, 9.86, 22.631], [5.461, 6.362, 22.635], [3.727, 8.239, 20.148], [9.559, 8.156, 19.91], [9.297, 1.116, 22.148], [1.325, 4.612, 22.346], [9.336, 9.864, 24.099], [9.334, 2.864, 24.1], [0.13, 4.393, 18.496], [9.338, 6.362, 24.106], [4.96, 8.082, 18.589], [0.421, 8.492, 18.418], [1.595, 10.235, 17.799], [9.285, 4.482, 19.985], [6.575, 4.613, 22.345], [2.778, 2.78, 20.405], [8.193, 2.794, 19.768], [2.783, 6.76, 16.862], [4.046, 1.111, 22.15], [6.897, 6.361, 24.163], [4.087, 9.863, 24.108], [2.498, 6.767, 19.825], [6.291, 6.371, 18.654], [8.042, 1.112, 23.732], [5.273, 9.885, 20.481], [4.087, 6.359, 24.104], [8.046, 8.111, 23.735], [1.33, 8.111, 22.344], [2.793, 4.609, 23.734], [6.894, 2.864, 24.162], [6.577, 8.11, 22.346], [5.457, 2.863, 22.634], [6.896, 9.86, 24.161], [9.315, 1.158, 19.948], [0.661, 4.767, 15.17], [5.458, 9.861, 22.635], [5.95, 6.482, 16.66], [8.125, 10.632, 18.682], [0.208, 2.862, 22.631], [7.927, 5.323, 18.876], [8.044, 4.612, 23.734], [1.322, 1.111, 22.344], [1.435, 2.863, 18.978], [0.21, 6.363, 22.635], [5.23, 2.859, 20.511], [4.492, 7.975, 16.44], [4.052, 8.117, 22.153], [4.084, 2.861, 24.103], [6.176, 9.276, 16.642], [6.762, 5.685, 14.3], [9.202, 6.709, 14.757], [3.757, 4.122, 16.106], [8.692, 4.293, 15.881], [-0.048, 2.357, 14.996], [8.971, 8.702, 16.469], [1.579, 6.96, 14.314], [5.256, 4.639, 18.452], [2.131, 1.871, 13.337], [3.162, 9.518, 16.784], [8.124, 8.077, 12.217], [2.839, 10.162, 14.385], [6.98, 2.981, 17.591], [2.693, 1.518, 18.097]]}, "run_times": ["melt and quench of 2 cells with the learned potential PET-MAD, 64 runs (159 atoms): 1,761 to 6,635 s each on 4 vCPUs (AMD EPYC, Intel Xeon).", "r²SCAN relaxation, 123 runs (159 atoms): 126 to 4,817 s each on 16 vCPUs (AMD EPYC, Intel Xeon).", "HSE06 single point, 4 runs (159 atoms): 655 to 1,001 s each on 16 vCPUs (Intel Xeon)."]}